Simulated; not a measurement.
{"formula": "CaMg5P4", "space_group": "P-3m1", "property": "Bader charges", "method": {"name": "r²SCAN, with Bader's analysis of the density", "program": "our DFT code", "known_error": "In our tests on over 100 crystals, our DFT code's and VASP's mean charges of an element differed by 0.01 e in the median, and by about 0.3 e at most, in perchlorates, where our DFT code's match a calculation with all the electrons."}, "notes": ["Sites are numbered by element in the order of the structure's list, and are given only where an element's atoms differ by 0.05 e or more.", "A Bader charge is not an oxidation state: in a salt it's usually smaller, and in an alloy it also counts how the atoms share the space.", "Our own script averages the atoms' charges, and gives any maximum of the density on a bond between two like atoms of a non-metal or metalloid to those atoms.", "The remaining notes are on the crystal's structure and ground state.", "The gap in r²SCAN is typically 20 to 30% too narrow, by our tests."], "values": {"mean_charges_e": {"Ca": 1.47, "Mg": 1.63, "P": -2.4}, "charges_of_unlike_sites_e": {"Mg1": 1.67, "Mg2": 1.61, "Mg3": 1.62, "P1": -2.45, "P2": -2.35}, "mean_basin_volumes_Å3": {"Ca": 13.9, "Mg": 6.4, "P": 39.8}}, "structure": {"cell": {"a": 4.188, "c": 13.488}, "sites": [["Ca", "1a", 0, 0, 0], ["Mg", "1b", 0, 0, 0.5], ["Mg", "2d", "1/3", "2/3", 0.1894], ["Mg", "2d", "1/3", "2/3", 0.6709], ["P", "2d", "1/3", "2/3", 0.3864], ["P", "2d", "1/3", "2/3", 0.8684]], "relaxed_in": "r²SCAN", "starting_structure": "a calculated one, made by putting other elements into a structure from the Materials Project or the Crystallography Open Database and relaxing it with the learned potential PET-OMat"}, "ground_state": {"method": "r²SCAN", "program": "our DFT code", "energy_above_hull_meV_per_atom": 21, "magnetic_order": "none"}, "run_times": {"this_property": ["Our DFT code, r²SCAN single point with Bader charges (10 atoms, 225 k-points): 11 s on 4 vCPUs (AMD EPYC)."]}}